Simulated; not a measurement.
{"formula": "Ca2Ag3InAl4", "space_group": "P-4m2", "property": "electric field gradients and quadrupole couplings", "method": {"name": "r²SCAN", "program": "dft", "known_error": "In our tests on 74 crystals, 83 quadrupole couplings of various elements lay typically 10% from the measured ones, and within 25% four times in five, though small ones can be far off."}, "notes": ["Spin–orbit coupling is left out, which can move the gradients at and beside In. In our tests it moved some heavy elements' by next to nothing, and Bi's in Bi₂Se₃ by over half."], "caution": "Some of these results are doubtful; see the notes after them.", "structure": {"cell": {"a": 4.327, "c": 11.37}, "sites": [["Ca", "2g", 0, 0.5, 0.2566], ["Ag", "1a", 0, 0, 0], ["Ag", "2g", 0, 0.5, 0.6316], ["In", "1b", 0.5, 0.5, 0], ["Al", "1c", 0.5, 0.5, 0.5], ["Al", "1d", 0, 0, 0.5], ["Al", "2g", 0, 0.5, 0.8537]], "relaxed_in": "r²SCAN", "starting_structure": "a calculated one from the Alexandria database"}, "values": {"sites": null}, "ground_state": {"method": "r²SCAN", "program": "dft", "energy_above_hull_meV_per_atom": 81, "magnetic_order": "none"}, "notes_on_the_results": {"notes": ["The gradients are for atoms at rest. Vzz is the tensor's principal value of largest size, in 10²¹ V/m², and η its asymmetry. C_Q is the size of eQVzz/h, for ²⁷Al, which has spin 5/2 and Q = +146.6 mb (Stone, IAEA, INDC(NDS)-0833, 2021). A site's number counts its element's sites in the structure's order. None is given as a value, since a gradient at Al didn't settle.", "At Al1, Vzz = −0.45 along c and η = 0, so ²⁷Al has C_Q = 1.61 MHz and its highest NQR line at 0.484 MHz. A coarser mesh of k-points changes it by 12%.", "The gradient at Al2 didn't settle, since its Vzz of about −0.35 changes by 0.10 on a coarser mesh of k-points.", "At Al3, Vzz = −0.79 along c (towards a neighbouring Ag) and η = 0.57, so ²⁷Al has C_Q = 2.80 MHz and its highest NQR line at 0.796 MHz. A coarser mesh of k-points changes it by 8%.", "By Löwdin's projections, Al1's p orbital along the axis of Vzz holds 0.92 electrons, and the two across it 0.78 each on average; Al3's p orbital along the axis of Vzz holds 0.84 electrons, and the two across it 0.82 each on average. These counts move charge from anions to cations, so they compare only between sites with like neighbours, and to about 0.03 electron. In our tests an imbalance of under 0.2 electron followed the gradient poorly.", "Vzz at other sites: Ca +1.48, Ag1 −2.05, Ag2 −1.99, In −5.31.", "At another element's site that isn't called unsure, a coarser mesh of k-points may change the gradient by up to a quarter, or by 0.04 × 10²¹ V/m² where it is small."]}, "run_times": {"this_property": ["r²SCAN single point with electric field gradients (10 atoms, 1,960 k-points): 20 s on 16 vCPUs (AMD EPYC).", "r²SCAN single point with electric field gradients (10 atoms, 864 k-points): 41 s on 4 vCPUs (AMD EPYC).", "r²SCAN single point (10 atoms, 384 k-points): 32 s on 4 vCPUs (AMD EPYC).", "Together these used 10 vCPU-minutes."]}}